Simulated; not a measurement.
{"formula": "Sr2ZnSn2OS6", "space_group": "P-42_1m", "property": "relaxed structure and ground state", "method": {"name": "PBEsol", "program": "VASP 6.6.1", "in_general": "The crystal is relaxed with density functional theory in VASP, a plane-wave PAW code, using PBEsol, a GGA functional, with spin. DFT starts from a learned potential's guess (PET-MAD or PET-OMat) where that lies near the starting structure, and from the starting structure too where the guess goes far. A few collinear magnetic orders are tried wherever a moment survives, and the relaxation keeps the starting symmetry unless such an order lowers it. All this is at 0 K, for perfectly ordered crystals, without zero-point energy, spin–orbit coupling, a Hubbard U or long-range dispersion forces. VASP gives the energies, forces and stresses, and our own optimiser moves the atoms and the cell, with the stress corrected for the finite cutoff."}, "values": {"volume_Å3_per_atom": 24.24, "density_g_per_cm3": 3.92, "formation_energy_eV_per_atom": -1.237, "band_gap_eV": 1.88, "least_direct_gap_eV": 1.91, "magnetic_order": "none"}, "structure": {"cell": {"a": 9.626, "c": 6.277}, "sites": [["Sr", "4e", 0.1557, 0.6557, 0.4903], ["Zn", "2a", 0, 0, 0], ["Sn", "4e", 0.3658, 0.8658, 0.9303], ["O", "2c", 0, 0.5, 0.2152], ["S", "4e", 0.3657, 0.8657, 0.3027], ["S", "8f", 0.0635, 0.1615, 0.2543]], "relaxed_in": "PBEsol", "starting_structure": "a measured one from the Crystallography Open Database", "before_relaxation": {"space_group": "P-42_1m", "cell": {"a": 9.664, "c": 6.33}, "sites": [["Sr", "4e", 0.1571, 0.6571, 0.4916], ["Zn", "2a", 0, 0, 0], ["Sn", "4e", 0.3664, 0.8664, 0.9294], ["O", "2c", 0, 0.5, 0.2106], ["S", "4e", 0.366, 0.866, 0.296], ["S", "8f", 0.0637, 0.1642, 0.2521]]}}, "measured": ["The calculation began from the structure of COD 1566786 (Cheng et al., Chemical Science, 2022, doi:10.1039/D2SC00099G)."], "notes_on_the_results": {"notes": ["Relaxed Sr₂ZnSn₂OS₆: space group P-42_1m, 24 atoms in the primitive cell, 24.24 Å³ per atom, 3.92 g/cm³", "Neighbours: Sr has 1 O at 2.73 Å and 7 S (3 at 3.09, 2 at 3.12 and 2 at 3.14 Å). Zn has 4 S at 2.31 Å [ZnS₄ tetrahedron, angles 93 to 119°]. Sn has 1 O at 2.04 Å and 3 S (1 at 2.34 and 2 at 2.38 Å) [SnOS₃ tetrahedron, angles 97 to 119°]. O has 2 Sn at 2.04 Å (127° apart) and 2 Sr at 2.73 Å. S1 has 1 Sn at 2.34 Å and 3 Sr at 3.09 Å. S2 has 1 Zn at 2.31 Å, 1 Sn at 2.38 Å (Zn–S–Sn 107°) and 2 Sr at 3.12 and 3.14 Å. The shortest Sn–Sn distance is 3.65 Å, Zn–Sn 3.78 Å and Sr–Sn 3.85 Å.", "Formation energy: −1.237 eV per atom, from fcc Sr (space group Fm-3m), hcp Zn (space group P6_3/mmc), white Sn (space group I4_1/amd; PBEsol puts this form 30 meV per atom lower than grey Sn), O₂ molecules and orthorhombic S₈ (space group Fddd).", "Magnetism: no moments survive from a start with parallel spins.", "Band gap (PBEsol): 1.88 eV, indirect, from M to Γ. The least direct gap is 1.91 eV, at Γ."]}, "run_times": {"this_calculation": ["The learned potential PET-MAD, first guess at the structure, which DFT may not use (24 atoms): 14 s on 4 vCPUs (AMD EPYC).", "VASP, PBEsol single point, 2 runs (24 atoms): 93 s (45 k-points) and 1.8 min (8 k-points, spin-polarised, light settings) on 32 vCPUs (AMD EPYC).", "The learned potential PET-OMat, finite-difference Hessian to precondition DFT's relaxation (24 atoms): 13 s on 4 vCPUs (AMD EPYC).", "VASP, PBEsol relaxation (24 atoms, 8 k-points, 3 steps): 2.9 min on 32 vCPUs (AMD EPYC).", "VASP, PBEsol single point with band energies (24 atoms, 16 k-points, bands at 50 k-points): 7.4 min on 32 vCPUs (Intel Xeon).", "Together these used 7.3 vCPU-hours."]}}